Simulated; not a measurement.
{"material": "amorphous SiO₂/largely crystalline HfO₂ with an oxide layer of 75% Cs and 25% Ga", "family": "dipole layers between amorphous silica and largely crystalline hafnia", "design": {"dopant": "Ga", "codopant": "Cs", "share": 75}, "added_cations_1e14_per_cm2": {"Cs": 5.44, "Ga": 1.81}, "method": "Learned potentials made this structure. NEP89 quenched the two films, and PET-MAD relaxed them, and then, with every mass set to 25 u, melted the middle of the stack at 5000 K, held it at 3200 K for 4.5 ps, cooled it to 1400 K in 9 ps and then to 100 K, and relaxed it. r²SCAN at 500 eV (PAW, Γ point, dipole correction) then relaxed it for up to 12 steps, towards 0.12 eV/Å. Atoms tagged 0 stayed where the potentials put them, and those tagged 2 moved as one body. The undoped stacks' and crystalline oxides' values were calculated beforehand in the DFT code, with the same PAW files. A threshold shift is the vacuum step of a blank, which is the same stack with a layer of HfO₂, less this stack's.", "check_against_measurements": "This method missed its check: for six elements, differences between mean shifts were 0.32 V off, where 0.25 was allowed and predicting no change gives 0.44. That supports a large change's direction, and not its size. The other quantities are unchecked. No measured shift was compared for Cs. No measured shift was compared for Ga.", "limits": "There is no silicon channel, gate metal or fixed charge, and the layer was put at the interface by hand. The potentials have no explicit long-range electrostatics. PET-MAD's energies favour large dipoles more than r²SCAN's do, so it probably exaggerates differences between layers. The slab's free faces can set its gap. The melt's height is fixed by an assumed volume for each oxide, which the added thickness mostly repeats.", "note": "This is one small glass. Its step scatters from glass to glass by 0.6 to 1.2 V, depending on the layer, so only the mean of many is a prediction. A state's shares are as the DFT code divides it among the atoms, and another division would give other shares.", "zero_of_the_shifts": "The blank only adds HfO₂ to HfO₂, which should shift nothing, yet its vacuum step lies 0.26 ± 0.05 V from that of the stack with no layer, for an unknown cause. So the zero of these shifts is unsure by about that much, and those from the blank were mostly more negative than the measured ones.", "threshold_shift_of_all_cells_V": {"mean": -1.679, "standard_error": 0.126, "cells": 123, "mean_from_the_stack_with_no_layer": -1.419}, "r2SCAN": {"vacuum_step_hafnia_less_silica_eV": 0.62, "slab_gap_eV": 3.525, "highest_filled_state_shares": {"Si": 0.0, "O": 0.95, "Hf": 0.05, "Cs": 0.0, "Ga": 0.0}, "lowest_empty_state_shares": {"Si": 0.16, "O": 0.66, "Hf": 0.02, "Cs": 0.14, "Ga": 0.01}, "threshold_shift_V": -2.472, "largest_force_left_eV_per_angstrom": 0.18, "dopants": {"Cs": {"effective_coordination_number": 4.74, "oxygen_bond_angstrom": 3.009, "share_of_its_oxygens_on_Si": 0.33, "share_of_its_oxygens_on_Hf": 0.62}, "Ga": {"effective_coordination_number": 3.95, "oxygen_bond_angstrom": 1.852, "share_of_its_oxygens_on_Si": 0.0, "share_of_its_oxygens_on_Hf": 0.86}}, "Si_O_Si_bridges": 47, "oxygens_on_one_Si": 2, "O_O_bonds": 0}, "structure_from_the_learned_potentials": {"cell_angstrom": [10.5, 10.5, 30.0], "elements": "Si Si Si O O O O O Si O O O O O O O O O Si O Si O O O Si O O O O O Si O Si O O Si Si O Si Si Si O O O Si O O O Si O O Si O Si Si O O O O O O O O Si O O O Si Si O Si Si Hf O O Hf Hf O Hf O O O O O O Hf O Hf O Hf Hf O O Hf Hf O O O O Hf O O Hf O O O O Hf Hf Hf O Hf O O O O O Hf O O O O O Hf O Hf Hf O Hf O O O Hf O Hf O O O O O Hf O O O O O Cs Cs O O Cs O Ga Cs Cs Ga O Cs", "tags": "10100011001001011011010010101011010110001111011001101101000110010101100012212221222112122222121212221112112111221111212111212122111122222121112111111111111111", "positions_angstrom": [[5.014, 8.055, 11.306], [5.356, 6.507, 5.869], [5.514, 1.639, 9.206], [4.18, 5.397, 5.708], [1.628, 4.806, 5.637], [1.114, 8.47, 7.803], [4.635, 2.454, 10.301], [4.81, 3.9, 12.447], [8.049, 5.33, 6.081], [6.78, 2.412, 8.534], [0.138, 1.4, 12.492], [6.089, 2.103, 6.017], [2.906, 4.525, 7.932], [2.916, 2.005, 12.384], [0.042, 10.028, 6.005], [8.446, 2.983, 12.252], [5.156, 6.607, 12.091], [6.75, 5.894, 5.276], [2.872, 5.603, 9.127], [5.916, 9.181, 12.056], [1.043, 8.726, 6.211], [5.54, 7.927, 9.784], [2.514, 9.02, 5.652], [9.442, 9.755, 8.337], [0.421, 1.826, 9.489], [4.476, 9.098, 7.555], [2.838, 5.519, 12.76], [7.927, 3.803, 6.59], [1.963, 10.057, 12.465], [8.487, 1.21, 6.786], [0.321, 4.758, 10.371], [1.614, 1.064, 10.304], [0.017, 8.71, 8.961], [0.346, 5.002, 11.969], [3.513, 2.834, 5.996], [1.631, 1.07, 11.931], [9.101, 1.663, 11.786], [0.571, 7.324, 5.551], [4.574, 1.642, 6.369], [4.758, 7.742, 8.389], [4.448, 2.385, 11.908], [9.491, 1.526, 10.177], [6.126, 0.385, 10.06], [5.484, 1.255, 12.477], [0.358, 5.767, 5.99], [0.829, 3.364, 9.775], [0.887, 9.045, 10.277], [5.62, 6.753, 7.452], [9.351, 6.058, 8.516], [1.447, 5.824, 9.854], [9.322, 5.008, 9.753], [4.083, 9.208, 5.975], [3.904, 5.163, 10.304], [1.274, 6.003, 12.904], [9.804, 0.37, 7.209], [9.588, 7.444, 9.296], [4.896, 7.964, 5.25], [0.142, 5.61, 7.611], [4.504, 1.344, 7.973], [8.022, 0.364, 12.025], [0.752, 6.06, 14.366], [0.369, 1.413, 7.913], [4.37, 0.25, 5.551], [4.167, 5.298, 11.888], [9.456, 5.36, 5.254], [1.222, 7.543, 12.342], [3.315, 7.041, 8.556], [1.879, 8.736, 11.508], [6.456, 0.193, 11.651], [8.207, 6.273, 7.402], [3.06, 4.377, 6.309], [7.349, 2.369, 6.998], [6.28, 7.545, 19.272], [9.85, 5.17, 24.694], [6.353, 7.977, 24.749], [8.108, 10.068, 20.622], [1.103, 9.128, 24.318], [9.852, 10.42, 24.695], [8.1, 3.878, 24.323], [7.992, 4.804, 16.22], [1.102, 7.658, 22.928], [1.1, 5.134, 22.736], [2.85, 5.171, 24.689], [1.181, 0.961, 19.08], [4.505, 0.965, 19.066], [2.852, 1.295, 23.219], [8.079, 0.944, 19.185], [8.104, 9.127, 24.322], [6.348, 2.728, 24.75], [6.351, 1.291, 23.225], [1.101, 3.878, 24.317], [8.099, 2.407, 22.936], [8.054, 3.475, 19.015], [2.852, 6.544, 23.219], [8.084, 4.846, 20.61], [4.61, 10.384, 22.737], [9.909, 8.991, 20.79], [2.852, 7.981, 24.745], [4.607, 5.135, 22.738], [4.602, 3.878, 24.32], [2.858, 1.014, 21.116], [2.86, 6.277, 21.114], [1.098, 10.113, 20.592], [8.102, 7.657, 22.933], [6.305, 9.002, 20.781], [2.855, 8.992, 20.922], [8.101, 5.131, 22.739], [2.854, 7.53, 19.53], [9.935, 7.525, 19.294], [2.839, 2.294, 19.574], [4.604, 7.659, 22.931], [9.849, 1.292, 23.222], [1.192, 8.691, 18.976], [1.185, 3.431, 19.09], [8.099, 6.122, 19.054], [6.275, 1.017, 21.048], [8.101, 10.382, 22.74], [6.273, 2.234, 19.322], [6.351, 5.168, 24.696], [9.902, 1.0, 21.049], [6.537, 7.338, 17.215], [4.503, 6.216, 19.086], [1.1, 10.384, 22.735], [9.902, 2.21, 19.309], [9.855, 7.98, 24.745], [4.609, 10.116, 20.599], [4.605, 9.128, 24.32], [1.099, 2.407, 22.928], [1.077, 4.858, 20.62], [1.208, 6.192, 19.106], [6.324, 3.733, 20.779], [9.854, 6.262, 21.014], [6.353, 6.542, 23.223], [4.602, 2.409, 22.93], [9.851, 6.543, 23.221], [6.352, 10.418, 24.698], [2.853, 10.421, 24.688], [9.832, 3.729, 20.758], [2.85, 2.73, 24.743], [2.851, 3.753, 20.974], [4.605, 4.871, 20.604], [4.482, 3.462, 19.027], [9.852, 2.73, 24.747], [9.61, 2.276, 17.252], [3.434, 8.402, 11.183], [6.469, 2.251, 17.211], [1.002, 8.628, 15.425], [8.311, 10.123, 16.636], [4.514, 8.721, 18.973], [6.344, 6.272, 21.006], [4.916, 4.929, 16.348], [9.683, 7.304, 17.23], [8.105, 6.386, 17.14], [8.091, 5.46, 13.149], [0.805, 4.502, 16.506], [8.041, 3.206, 17.108], [8.115, 8.651, 19.116], [4.614, 0.123, 16.312]]}, "structure_after_r2SCAN": {"cell_angstrom": [10.5, 10.5, 30.0], "elements": "Si Si Si O O O O O Si O O O O O O O O O Si O Si O O O Si O O O O O Si O Si O O Si Si O Si Si Si O O O Si O O O Si O O Si O Si Si O O O O O O O O Si O O O Si Si O Si Si Hf O O Hf Hf O Hf O O O O O O Hf O Hf O Hf Hf O O Hf Hf O O O O Hf O O Hf O O O O Hf Hf Hf O Hf O O O O O Hf O O O O O Hf O Hf Hf O Hf O O O Hf O Hf O O O O O Hf O O O O O Cs Cs O O Cs O Ga Cs Cs Ga O Cs", "tags": "10100011001001011011010010101011010110001111011001101101000110010101100012212221222112122222121212221112112111221111212111212122111122222121112111111111111111", "positions_angstrom": [[4.944, 8.049, 11.323], [5.356, 6.507, 5.869], [5.505, 1.65, 9.209], [4.18, 5.397, 5.708], [1.628, 4.806, 5.637], [1.114, 8.47, 7.803], [4.625, 2.475, 10.289], [4.746, 3.909, 12.442], [8.049, 5.33, 6.081], [6.78, 2.412, 8.534], [0.111, 1.386, 12.467], [6.089, 2.103, 6.017], [2.906, 4.525, 7.932], [2.874, 2.01, 12.342], [0.042, 10.028, 6.005], [8.441, 2.951, 12.214], [5.107, 6.605, 12.094], [6.75, 5.894, 5.276], [2.852, 5.606, 9.131], [5.834, 9.196, 12.06], [1.043, 8.726, 6.211], [5.494, 7.944, 9.802], [2.514, 9.02, 5.652], [9.442, 9.755, 8.337], [0.402, 1.812, 9.496], [4.476, 9.098, 7.555], [2.764, 5.532, 12.734], [7.927, 3.803, 6.59], [1.925, 10.048, 12.465], [8.487, 1.21, 6.786], [0.286, 4.762, 10.398], [1.594, 1.031, 10.284], [0.017, 8.71, 8.961], [0.269, 5.028, 11.987], [3.513, 2.834, 5.996], [1.606, 1.048, 11.912], [9.074, 1.616, 11.765], [0.571, 7.324, 5.551], [4.574, 1.642, 6.369], [4.758, 7.742, 8.389], [4.414, 2.397, 11.897], [9.47, 1.469, 10.159], [6.093, 0.384, 10.052], [5.458, 1.276, 12.455], [0.358, 5.767, 5.99], [0.783, 3.349, 9.83], [0.852, 8.997, 10.31], [5.62, 6.753, 7.452], [9.351, 6.058, 8.516], [1.421, 5.808, 9.855], [9.299, 5.006, 9.742], [4.083, 9.208, 5.975], [3.878, 5.163, 10.304], [1.203, 5.973, 12.984], [9.804, 0.37, 7.209], [9.579, 7.447, 9.28], [4.896, 7.964, 5.25], [0.142, 5.61, 7.611], [4.504, 1.344, 7.973], [7.983, 0.332, 12.006], [0.737, 5.881, 14.466], [0.369, 1.413, 7.913], [4.37, 0.25, 5.551], [4.103, 5.308, 11.894], [9.456, 5.36, 5.254], [1.115, 7.535, 12.458], [3.315, 7.041, 8.556], [1.804, 8.684, 11.578], [6.406, 0.194, 11.648], [8.207, 6.273, 7.402], [3.06, 4.377, 6.309], [7.349, 2.369, 6.998], [4.599, 7.02, 18.77], [8.166, 4.619, 24.175], [4.67, 7.426, 24.23], [6.424, 9.553, 20.1], [-0.58, 8.577, 23.8], [8.168, 9.869, 24.176], [6.417, 3.326, 23.804], [6.422, 4.319, 15.696], [-0.582, 7.107, 22.409], [-0.583, 4.583, 22.217], [1.167, 4.619, 24.171], [-0.511, 0.442, 18.56], [2.84, 0.441, 18.549], [1.168, 0.743, 22.701], [6.415, 0.434, 18.66], [6.42, 8.576, 23.804], [4.665, 2.176, 24.231], [4.667, 0.74, 22.706], [-0.582, 3.327, 23.799], [6.416, 1.855, 22.418], [6.379, 2.979, 18.484], [1.169, 5.993, 22.701], [6.409, 4.322, 20.093], [2.927, 9.832, 22.218], [8.226, 8.452, 20.274], [1.169, 7.429, 24.226], [2.924, 4.583, 22.219], [2.919, 3.327, 23.801], [1.174, 0.475, 20.583], [1.171, 5.725, 20.594], [-0.585, 9.587, 20.08], [6.419, 7.106, 22.415], [4.619, 8.464, 20.259], [1.172, 8.451, 20.412], [6.417, 4.58, 22.221], [1.173, 6.993, 19.035], [8.238, 7.004, 18.793], [1.164, 1.773, 19.052], [2.921, 7.107, 22.413], [8.166, 0.741, 22.704], [-0.492, 8.177, 18.461], [-0.481, 2.927, 18.538], [6.435, 5.618, 18.528], [4.605, 0.474, 20.517], [6.418, 9.831, 22.221], [4.604, 1.717, 18.801], [4.668, 4.617, 24.178], [8.22, 0.462, 20.523], [4.852, 6.842, 16.7], [2.833, 5.699, 18.596], [-0.583, 9.832, 22.217], [8.231, 1.698, 18.789], [8.171, 7.428, 24.227], [2.924, 9.589, 20.088], [2.922, 8.577, 23.802], [-0.584, 1.856, 22.41], [-0.598, 4.328, 20.094], [-0.48, 5.681, 18.585], [4.658, 3.194, 20.265], [8.169, 5.728, 20.489], [4.67, 5.99, 22.705], [2.919, 1.857, 22.412], [8.168, 5.992, 22.703], [4.669, 9.867, 24.18], [1.17, 9.869, 24.17], [8.159, 3.196, 20.234], [1.166, 2.179, 24.225], [1.17, 3.209, 20.45], [2.933, 4.331, 20.094], [2.816, 2.938, 18.52], [8.169, 2.178, 24.228], [7.961, 1.783, 16.726], [3.352, 8.336, 11.221], [4.828, 1.74, 16.69], [-0.396, 8.296, 15.471], [6.762, 9.679, 16.094], [2.825, 8.201, 18.451], [4.68, 5.732, 20.481], [3.226, 4.405, 15.863], [8.017, 6.803, 16.673], [6.42, 5.898, 16.627], [7.722, 5.385, 13.014], [-0.819, 3.998, 15.939], [6.387, 2.713, 16.581], [6.436, 8.15, 18.587], [3.163, -0.707, 15.947]]}, "run_times": ["melt and quench of 2 cells with the learned potential PET-MAD, 64 runs (158 atoms): 3,193 to 6,081 s each on 4 vCPUs (AMD EPYC).", "r²SCAN relaxation, 125 runs (158 atoms): 126 to 1,366 s each on 16 vCPUs (AMD EPYC, Intel Xeon).", "HSE06 single point, 4 runs (158 atoms): 643 to 978 s each on 16 vCPUs (AMD EPYC, Intel Xeon)."]}